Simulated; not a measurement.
{"molecule": "Zr(OMe)2", "what": "The cross section and rate for the ionisation of dimethoxozirconium by electrons, with its polarisability, in the gas", "formula": "C2H6O2Zr", "ligands": {"OMe": "methoxo"}, "about": "Each species is calculated as one molecule in vacuum, in its lowest form found. Molecules are chosen to fill series, and some have never been made.", "series": ["The ions of M(OMe)2, in the gas", "The ions of Zr(OMe)X, in the gas", "The ions of ZrX2, in the gas", "The ions of Zr(MeCp)₂₋ₙ(OMe)ₙ, in the gas", "The ions of ZrMe₂₋ₙ(OMe)ₙ, in the gas", "The ions of ZrClₙ(OMe)2, in the gas", "The ions of ZrCl₂₋ₙ(OMe)ₙ, in the gas", "The ions of Zr(OMe)ₙ, in the gas"], "method": {"structure": "The lowest form found of the neutral, a singlet, from starts that the learned potential OrbMol-v2 proposed. It was relaxed in ωB97X-D3(BJ), in PySCF.", "cross_section": "The binary-encounter-Bethe (BEB) model of Kim and Rudd (Phys. Rev. A 50, 3954), a formula with no fitted constant, on the binding and kinetic energies of Hartree–Fock orbitals from PySCF 2.15.1. Those are in def2-TZVP. The level with the largest share (96%) of the orbital that ωB97X-D3(BJ)'s ion lacks is moved to ωB97M-V's vertical ionisation energy, as is any that lies above that, and the others keep Hartree–Fock's energies, which are often too deep. The rates depend strongly on those levels, so they're rougher than the peak. It's the total over all the ions that a collision gives, but leaves out excitation followed by autoionisation. Orbitals of like energies are listed together. Atoms beyond Ne have that basis uncontracted, and SBKJC core potentials, after Huo and Kim (Chem. Phys. Lett. 319, 576). Ionisation from those cores is left out.", "on_G₀W₀'s_levels": "The same sum, on ωB97X-D3(BJ)'s orbitals in that basis, with their binding energies from PySCF's G₀W₀ (density-fitted, by analytic continuation), and with no level moved. Each estimates a band of the photoelectron spectrum, without spin–orbit coupling, though beyond about 20 eV a real band often breaks up into satellites. Levels that DFT puts deeper than 40 eV only keep DFT's energies, and are marked so. A level's make-up is Löwdin's, in the free atoms' orbitals. Each spin has levels of its own, which only roughly stand for the ion's multiplets.", "dipole_and_polarisability": "ωB97M-V without its VV10 term, in PySCF, with all electrons in x2c-TZVPPall and diffuse functions. The polarisability is the electronic part alone, from the dipole in small static fields."}, "checks_against_measurements": ["On 1 measured peak cross section of a transition metal's compound, BEB on Hartree–Fock's levels is off by 0.30 Å² (2.0%), but that is too few to judge. BEB on G₀W₀'s levels is off by 9.7%.", "The rates, and the cross sections away from the peak, aren't checked.", "On 23 measured first photoelectron bands of transition metals' compounds (mostly closed shells), G₀W₀ is off by a mean of 0.25 eV (2.6%) and at most 0.7 eV, which passes the limit of 5% that was set beforehand. Their deeper levels aren't checked.", "On 16 measured polarisabilities (of hydrides, halides, three metallocenes and OsO4), ωB97M-V is off by a mean of 0.31 Å³ (3.6%), which passes the limit of 6% that was set beforehand, as do its trends. It had no case like this one, so this counts as unchecked."], "doubts": ["Some of these results are doubtful; see the notes after them."], "vertical_ionisation_energy_eV": {"ωB97M-V": 5.98, "PBE0-D3(BJ)": 5.9, "r²SCAN-D4": 5.86, "B2GP-PLYP-D3(BJ)": 5.9, "CCSD(T)": 6.04}, "Hartree–Fock_orbitals_[binding_eV,kinetic_eV,electrons]": [[6.7, 21.6, 2, "moved to the ionisation energy"], [12.1, 50.9, 4], [12.4, 49.1, 4], [16.1, 53.6, 2], [16.9, 34.7, 7], [17.0, 37.3, 1], [17.2, 50.9, 2], [24.6, 44.2, 4], [34.8, 69.0, 2], [35.5, 70.4, 2], [40.6, 42.2, 2], [41.9, 41.9, 4], [68.5, 27.7, 2], [306.7, 436.0, 4], [558.9, 794.4, 4]], "BEB_cross_section_Å²": {"8 eV": 1.18, "10 eV": 2.18, "12 eV": 2.94, "15 eV": 4.42, "20 eV": 6.95, "30 eV": 10.7, "50 eV": 13.6, "70 eV": 14.2, "100 eV": 13.8, "200 eV": 11.0, "500 eV": 6.56, "1000 eV": 4.0}, "its_peak": {"eV": 72, "Å²": 14.2}, "BEB_rate_coefficient_for_Maxwellian_electrons_m³_per_s": {"kT = 2 eV": {"value": 2.5e-15, "with_the_methods'_highest_and_lowest_ionisation_energies": [2.4e-15, 2.8e-15]}, "kT = 3 eV": {"value": 9.7e-15, "with_the_methods'_highest_and_lowest_ionisation_energies": [9.4e-15, 1e-14]}, "kT = 5 eV": {"value": 3.5e-14, "with_the_methods'_highest_and_lowest_ionisation_energies": [3.4e-14, 3.7e-14]}, "kT = 10 eV": {"value": 1.2e-13, "with_the_methods'_highest_and_lowest_ionisation_energies": [1.2e-13, 1.3e-13]}}, "on_G₀W₀'s_levels": {"G₀W₀_levels_[binding_eV,kinetic_eV,electrons,make-up]": [[6.0, 21.4, 2, "52% Zr 5s, 42% Zr 4d"], [10.8, 53.4, 4, "68% O 2p"], [11.2, 51.4, 4, "60% O 2p"], [14.8, 54.7, 2, "51% O 2p, 25% C 2p"], [15.6, 33.2, 6, "48% C 2p, 24% H 1s"], [15.6, 37.0, 2, "42% C 2p, 29% O 2p"], [15.8, 52.3, 2, "53% O 2p, 23% C 2p"], [22.0, 46.3, 4, "36% C 2s, 32% H 1s"], [30.0, 70.9, 4, "60% O 2s"], [36.8, 41.3, 4, "98% Zr 4p"], [37.2, 41.2, 2, "87% Zr 4p"], [60.6, 27.8, 2, "98% Zr 4s", "DFT's"], [280.8, 435.6, 4, "99% C 1s", "DFT's"], [522.8, 793.8, 4, "100% O 1s", "DFT's"]], "BEB_cross_section_Å²": {"8 eV": 1.15, "10 eV": 2.14, "12 eV": 3.21, "15 eV": 4.94, "20 eV": 8.07, "30 eV": 12.2, "50 eV": 15.4, "70 eV": 16.0, "100 eV": 15.5, "200 eV": 12.3, "500 eV": 7.26, "1000 eV": 4.41}, "its_peak": {"eV": 70, "Å²": 16.0}, "BEB_rate_coefficient_for_Maxwellian_electrons_m³_per_s": {"kT = 2 eV": 2.6e-15, "kT = 3 eV": 1e-14, "kT = 5 eV": 3.9e-14, "kT = 10 eV": 1.4e-13}, "agreement": "Its first level, at 6.01 eV, is 1% above ωB97M-V's vertical ionisation energy without its spin–orbit shift. Its peak is 13% above that on Hartree–Fock's levels, and its rate at kT = 3 eV is 6% above theirs."}, "in_ωB97M-V": {"dipole_moment_D": 1.64, "mean_polarisability_Å³": 18.2}, "atoms_in_ωB97X-D3(BJ)_Å": "Zr 0.000 0.000 0.000; C 1.564 -2.303 -1.719; O 0.747 -1.490 -0.922; H 2.558 -2.396 -1.271; H 1.123 -3.301 -1.804; H 1.665 -1.877 -2.722; C 1.313 2.992 -0.158; O 0.591 1.809 0.051; H 0.784 3.835 0.297; H 1.427 3.186 -1.230; H 2.306 2.916 0.295", "notes_on_the_results": {"doubts": ["The methods disagree on the spin of Zr(OMe)2: the triplet is lower in PBE0-D3(BJ) and r²SCAN-D4, by up to 0.05 eV. The relaxed Zr(OMe)2 is taken as the singlet in every method.", "In ωB97M-V, Zr(OMe)2 is a mixture of spins (⟨S²⟩ is 0.52, against 0.00 for a pure singlet), and no energy is corrected for that."]}, "run_times": ["ωB97X-D3(BJ) relaxations of a neutral species, with its vibrations, and its single points in four functionals and with spin–orbit coupling, and its ions at that structure, its Hartree–Fock orbitals and its dipole in small fields, in PySCF (11 atoms): 1,101 s on 8 vCPUs (AMD EPYC).", "ωB97X-D3(BJ) single points of a neutral and its cation, with the neutral's Hartree–Fock orbitals and G0W0 levels, in PySCF (11 atoms): 149 s on 4 vCPUs (AMD EPYC)."]}